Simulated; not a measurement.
{"formula": "YH3", "space_group": "P-3c1", "property": "quasiparticle band gap", "method": {"name": "G₀W₀ from HSE06, without phonons or spin–orbit coupling", "program": "dft", "known_error": "In our tests on six crystals whose gaps in r²SCAN are too narrow to start from, G₀W₀ from HSE06 without spin–orbit coupling was 0.1 to 0.5 eV wider than the measured gap."}, "notes": ["The DFT code gives the quasiparticle levels, and our own scripts extrapolate them in plane waves and k-points and interpolate them onto a denser mesh of k-points."], "caution": "Some of these results are doubtful; see the notes after them.", "structure": {"cell": {"a": 6.333, "c": 6.608}, "sites": [["Y", "6f", 0.3374, 0, 0.25], ["H", "2a", 0, 0, 0.25], ["H", "4d", "1/3", "2/3", 0.1887], ["H", "12g", 0.0315, 0.3526, 0.9091]], "relaxed_in": "r²SCAN", "starting_structure": "a measured one, of the deuterated compound, from the Crystallography Open Database"}, "values": {"band_gap_eV": 1.18, "gap_type": "direct", "valence_top_at": "Γ", "conduction_bottom_at": "Γ", "least_direct_gap_eV": 1.18, "numerical_error_eV": 0.06, "quasiparticle_weight_at_valence_top": 0.8, "quasiparticle_weight_at_conduction_bottom": 0.82, "gap_between_the_same_states_in_HSE06_eV": 0.37, "gap_between_the_same_states_with_bare_exchange_eV": 6.1}, "measured": ["Measured: band gap 2.45 eV.", "Measured: band gap 2.6 eV (hexagonal).", "Measured: optical gap 2.8 eV.", "Measured: optical gap 2.63 eV (hexagonal)."], "ground_state": {"method": "r²SCAN", "program": "dft", "energy_above_hull_meV_per_atom": 0, "band_gap_eV": 0.07, "magnetic_order": "none"}, "notes_on_the_results": {"notes": ["Those differ slightly, which adds to the error of any difference between the runs, and can by itself fail a check.", "On 64 k-points, with the screening and the empty bands cut off at 100 eV, G₀W₀'s gap is an unconverged 1.00 eV. Extrapolating the mesh, from 36 and 64 points, changes that by 0.00 eV. Extrapolating the basis, by runs with harder PAW files and cutoffs of up to 260 eV on a coarser mesh, and by a remainder that is fitted to higher cutoffs in small cells, changes it by +0.18 eV. The numerical error is about ±0.06 eV, mostly from the basis.", "Spin–orbit coupling changes r²SCAN's gap by under 0.02 eV."]}, "run_times": {"this_property": ["G₀W₀@HSE06 quasiparticle energies with their ground state, 2 runs (24 atoms, 563 bands, 100 eV screening cutoff): 18 s (36 k-points) and 50 s (4×4×4 k-mesh) on 16 vCPUs (AMD EPYC).", "G₀W₀@HSE06 quasiparticle energies with their ground state (24 atoms, 9 k-points, 563 bands, 100 eV screening cutoff): 20 s on 4 vCPUs (AMD EPYC).", "G₀W₀@HSE06 quasiparticle energies with their ground state, 3 runs (24 atoms, 9 k-points): from 3.5 min (603 bands, 105 eV screening cutoff) to 45 min (2,227 bands, 260 eV screening cutoff) on 16 vCPUs (AMD EPYC), summing to 57 min.", "r²SCAN single point with band energies (24 atoms, 243 k-points, bands at 15 k-points): 6 s on 16 vCPUs (AMD EPYC).", "r²SCAN single point with band energies (24 atoms, 135 k-points, bands at 6 k-points): 10 s on 4 vCPUs (AMD EPYC).", "r²SCAN+SOC single point with band energies, 2 runs (24 atoms, 135 k-points): 7 s (bands at 6 k-points) and 9 s (with a search for the band edges over many further k-points) on 16 vCPUs (AMD EPYC).", "Together these used 16 vCPU-hours."]}}